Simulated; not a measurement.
{"formula": "Cs2KCdF5", "space_group": "Immm", "property": "electric field gradients and quadrupole couplings", "method": {"name": "r²SCAN", "program": "dft", "known_error": "In our tests on 74 crystals, 83 quadrupole couplings of various elements lay typically 10% from the measured ones, and within 25% four times in five, though small ones can be far off."}, "notes": ["The gradients are for atoms at rest. Vzz is the tensor's principal value of largest size. A coupling is the size of eQVzz/h, for the isotope's tabulated quadrupole moment Q (Stone, IAEA, INDC(NDS)-0833, 2021). A site's number counts its element's sites in the structure's order.", "The remaining notes are on the crystal's structure and ground state.", "The gap of a halide in r²SCAN is typically 25 to 35% too narrow, by our tests."], "structure": {"cell": {"a": 4.363, "b": 6.397, "c": 13.954}, "sites": [["Cs", "4i", 0, 0, 0.2876], ["K", "2b", 0, 0.5, 0.5], ["Cd", "2d", 0.5, 0, 0.5], ["F", "2c", 0.5, 0.5, 0], ["F", "8l", 0, 0.2529, 0.1137]], "relaxed_in": "r²SCAN", "starting_structure": "a calculated one from the Alexandria database"}, "values": {"sites": {"Cs": {"Vzz_1e21_V_per_m2": -13.2, "asymmetry": 0.01, "isotope": "133Cs", "quadrupole_coupling_size_MHz": 1.09, "highest_NQR_line_MHz": 0.234}, "K": {"Vzz_1e21_V_per_m2": 1.59, "asymmetry": 0.76, "Vzz_axis": "along c", "isotope": "39K", "quadrupole_coupling_size_MHz": 2.31, "highest_NQR_line_MHz": 1.26}, "Cd": {"Vzz_1e21_V_per_m2": 0.43, "asymmetry": 0.17}, "F1": {"Vzz_1e21_V_per_m2": 7.6, "asymmetry": 0.19}, "F2": {"Vzz_1e21_V_per_m2": 3.58, "asymmetry": 0.18}}}, "ground_state": {"method": "r²SCAN", "program": "dft", "energy_above_hull_meV_per_atom": 81, "magnetic_order": "none"}, "run_times": {"this_property": ["r²SCAN single point with electric field gradients (9 atoms, 192 k-points): 11 s on 4 vCPUs (Intel Xeon)."]}}